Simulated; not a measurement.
{"formula": "Lu2SiO5", "space_group": "C2/c", "property": "lattice thermal conductivity", "of": {"temperature_K": 600}, "method": {"name": "the phonons' Boltzmann equation with three-phonon, four-phonon and isotope scattering, and wave-like tunnelling between branches, on forces from r²SCAN", "program": "The DFT code, phono3py 4.13 and FourPhonon 1.3, with our own scripts for the force constants", "known_error": "In our test of r²SCAN near 300 K on 44 crystals that are bonded in three dimensions, it lay typically 13% above single crystals' measured values and 50% above polycrystals', and one in ten was off by a factor of 2."}, "notes": ["The conductivity is a mean over directions, for the perfect lattice as it is at 0 K, whether or not that survives to this temperature.", "The force constants were fitted to the forces in 70 randomly displaced supercells, with Born charges found by perturbation theory with r²SCAN.", "The strongest bonds set the cubic forces' share, which says little of a loosely held atom.", "The carriers' medians are weighted by the heat that each mode carries, and that of the free path needn't be the product of the other two. These medians follow whichever modes still carry the heat, so more scattering can raise them.", "Branches are counted from the lowest at each wavevector.", "The phonons' mesh has 210 wavevectors, and a listed mode's share of the heat is that of all its equivalent wavevectors together. The modes nearest Γ also stand for the longer waves that the mesh misses, so their shares, and those of the lowest frequencies, depend on the mesh.", "Tunnelling between branches is in the conductivity, and is left out of the shares of the heat and of the medians.", "The grains' walls are taken to scatter every phonon. The values by axis within one grain have the bulk crystal's tunnelling.", "An element's sites are numbered in the order in which the structure lists them.", "Wavevectors q are in the reciprocal axes of the conventional cell.", "The remaining notes are on the crystal's structure and ground state.", "The gap in r²SCAN is typically 20 to 30% too narrow, by our tests."], "structure": {"cell": {"a": 14.256, "b": 6.641, "c": 10.225, "beta": 122.16}, "sites": [["Lu", "8f", 0.0371, 0.2438, 0.4675], ["Lu", "8f", 0.1408, 0.1225, 0.8371], ["Si", "8f", 0.1823, 0.4076, 0.3067], ["O", "8f", 0.0177, 0.0969, 0.8976], ["O", "8f", 0.0889, 0.4918, 0.1367], ["O", "8f", 0.1203, 0.2108, 0.325], ["O", "8f", 0.2018, 0.1502, 0.6769], ["O", "8f", 0.202, 0.4281, 0.9367]], "relaxed_in": "r²SCAN", "starting_structure": "a measured one from the Crystallography Open Database"}, "values": {"conductivity_W_per_m_K": 2.0, "conductivity_by_axis_W_per_m_K": {"a": 2.1, "b": 2.0, "c": 1.9}, "principal_conductivities_W_per_m_K": [1.9, 2.0, 2.1], "isotopically_pure_conductivity_W_per_m_K": 2.0, "conductivity_in_100_nm_grains_W_per_m_K": 1.7, "conductivity_by_axis_within_one_100_nm_grain_W_per_m_K": {"a": 1.7, "b": 1.7, "c": 1.6}, "frequency_below_which_heat_is_carried_in_100_nm_grains_cm-1": {"50%": 53, "90%": 311}, "percent_of_heat_by_the_lowest_three_branches_in_100_nm_grains": 63, "lattice_thermal_diffusivity_mm2_per_s": 0.68, "isochoric_heat_capacity_MJ_per_m3_K": 2.91, "heat_carriers": {"median_free_path_nm": 15, "median_speed_km_per_s": 2.5, "median_lifetime_ps": 5.1, "percent_of_heat_capacity_that_carries_half_the_heat": 0.5}, "frequency_below_which_heat_is_carried_cm-1": {"50%": 48, "90%": 195}, "percent_of_heat_by_frequency_cm-1": {"0 to 50": 55, "50 to 100": 26, "100 to 150": 6, "150 to 200": 3, "200 to 250": 1, "250 to 300": 1, "300 to 350": 1, "350 to 400": 1, "400 to 450": 1, "over 450": 5}, "percent_of_heat_by_branch": {"1": 28, "2": 30, "3": 13, "4": 3, "5": 2, "6": 2, "7 to 96": 23}, "modes_that_carry_the_most_heat": [{"branch": 2, "at": "q = (0, 0, 1/5)", "equivalent_wavevectors": 2, "frequency_cm-1": 25, "speed_km_per_s": 3.8, "lifetime_ps": 26, "percent_of_heat": 4.5}, {"branch": 2, "at": "q = (1/3, 0, −1/5)", "equivalent_wavevectors": 2, "frequency_cm-1": 23, "speed_km_per_s": 3.0, "lifetime_ps": 33, "percent_of_heat": 3.8}, {"branch": 1, "at": "q = (0, 1/7, 1/5)", "equivalent_wavevectors": 4, "frequency_cm-1": 30, "speed_km_per_s": 3.2, "lifetime_ps": 15, "percent_of_heat": 3.2}, {"branch": 1, "at": "q = (1/3, 0, 0)", "equivalent_wavevectors": 2, "frequency_cm-1": 28, "speed_km_per_s": 2.9, "lifetime_ps": 29, "percent_of_heat": 3.1}, {"branch": 2, "at": "q = (0, 1/7, 0)", "equivalent_wavevectors": 2, "frequency_cm-1": 23, "speed_km_per_s": 3.1, "lifetime_ps": 28, "percent_of_heat": 3.1}, {"branch": 2, "at": "q = (1/3, 1/7, −1/5)", "equivalent_wavevectors": 4, "frequency_cm-1": 35, "speed_km_per_s": 3.0, "lifetime_ps": 13, "percent_of_heat": 2.4}, {"branch": 1, "at": "q = (1/3, 1/7, −1/5)", "equivalent_wavevectors": 4, "frequency_cm-1": 31, "speed_km_per_s": 2.8, "lifetime_ps": 14, "percent_of_heat": 2.4}, {"branch": 1, "at": "q = (0, 1/7, 0)", "equivalent_wavevectors": 2, "frequency_cm-1": 18, "speed_km_per_s": 2.4, "lifetime_ps": 35, "percent_of_heat": 2.3}], "heat_capacity_weighted_anharmonic_linewidth_percent_of_frequency": 3.9, "cubic_forces_at_classical_thermal_displacements_percent_of_harmonic": 19, "four_phonon_percent_of_heat_carrying_phonons_scattering": 14, "tunnelling_percent_of_conductivity": 28}, "ground_state": {"method": "r²SCAN", "program": "dft", "energy_above_hull_meV_per_atom": 0, "magnetic_order": "none"}, "notes_on_the_results": {"notes": ["The direction of the lowest principal value lies 4° from the normal to a and b.", "The conductivity would be 12% higher without four-phonon scattering, and unchanged in the relaxation-time approximation.", "Our own correction for the longest sound waves, which phono3py's mesh samples poorly, gives 13% of the conductivity.", "Tunnelling isn't calculated again for the mean values without four-phonon scattering, with one isotope of each element and in grains, but is held at 0.56 W/(m K).", "By the fitted force constants, the lowest optical mode at Γ is 56 cm⁻¹, with 78% of its kinetic energy on Lu (60% on Lu2 and 18% on Lu1) and 19% on O (11% on O5); and the lowest mode of the waves that double the cell, at q = (1, 0, 1/2), is 42 cm⁻¹, moving the atoms mostly along b, with 79% of its kinetic energy on Lu (54% on Lu2 and 25% on Lu1) and 17% on O.", "A separate calculation of its harmonic spectrum, by frozen waves, found no imaginary mode at its own wavevectors.", "The remaining notes are on the crystal's structure and ground state.", "An estimate puts this formula's other structure higher. It rests on a stored DFT result in the DFT code's r²SCAN."]}, "run_times": {"this_property": ["Drawing of randomly displaced supercells: 5 s on 4 vCPUs (AMD EPYC).", "r²SCAN single point, 72 runs: from 13 s (96 atoms, 4 k-points) to 62 s (160 atoms, 6 k-points) on 16 vCPUs (AMD EPYC), summing to 29 min.", "r²SCAN single point, 2 runs (96 atoms, 2 k-points): 30 to 32 s each on 4 vCPUs (AMD EPYC).", "r²SCAN DFPT permittivity and Born charges with their ground state (32 atoms, 30 k-points, further k-points of its own for the field's response): 50 s on 16 vCPUs (AMD EPYC).", "phono3py and FourPhonon, phonon Boltzmann transport with three-phonon scattering and randomly sampled four-phonon processes, after a fit of force constants to given forces (32 atoms, 210 three-phonon q-points): 8.8 min on 16 vCPUs (AMD EPYC).", "Together these used 10 vCPU-hours."]}}